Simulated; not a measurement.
{"material": "ScPd₂Ga on CdZnTe₂(001)", "family": "metallic compounds on III–V and II–VI semiconductors", "design": {"semiconductor": "CdZnTe2", "face": "(001)", "contact": "ScPd2Ga"}, "name": "ScPd₂Ga on CdZnTe₂(001)", "semiconductor": "CdZnTe2", "semiconductor_face": "(001)", "contact": "ScPd2Ga", "contact_structure": "relaxed from COD 1523491", "contact_space_group": "Fm-3m", "spin": "none, so any magnetic order is left out", "terminating_element": null, "segregated_element": null, "method": "Periodic cells of alternating semiconductor and contact, each with two interfaces and its own orientation of the contact, which takes the strain. The learned potential PET-MAD chose each cell's endings and arrangement. Our DFT code then relaxed all but the semiconductor's middle in r²SCAN (PAW, 480 eV). A barrier joins r²SCAN's Fermi level to the bulk's HSE06 band edges through the electrostatic potential in that middle, with spin–orbit coupling in the valence edge. It and the interface energy are means of the cell's two interfaces. The interface energy is against the bulk semiconductor and the strained contact, whose strain energy is the learned potential's, at the chemical potentials given, which are in the middle of any range that is left free, and against the pure element for any added atoms. That with no reservoir has each cell at the potentials that favour it least, of those that the two crystals allow with the difference between the two mixed elements held as given. A relaxation has settled once its forces are under 0.12 eV/Å and the next step promises under 0.03 eV, or once they are under 0.35 eV/Å and two steps have gained under 0.03 eV.", "check_against_measurements": {"summary": "This method failed its comparison with measurements on such contacts. Against 47 published barriers of cleanly laid contacts on III–V crystals, nearly all pure metals and two on an antimony-covered face, it was 0.30 eV off (root mean square), and 0.19 eV too low on average. The difference between two contacts on one crystal was 0.22 eV off, which is worse than the 0.17 eV of predicting none, though the difference between two semiconductors under one metal did beat that. These compounds, the ordered alloys and interface energies are unchecked. So these values are this method's, and aren't known to be a real contact's.", "properties": {}}, "notes": ["with one cell, the barrier is that of the arrangement found, and another search could give a different one", "every interface is clean and at 0 K; the search lets the outer 3 to 4 Å of each crystal mix, which for a reactive metal can take up most or all of the contact, as that may be only 11 Å thick", "the search is short and can miss the lowest arrangement, and the barriers have no image lowering or band bending", "the k-mesh is shifted to leave out the zone's centre, so states at a band's very edge aren't sampled; a negative barrier means that the Fermi level lies in the band, and its size is rough", "VASP supplied the band edges' small steps from the k-mesh to the true extrema, and the spin–orbit shift", "the two mixed elements' chemical potentials differ as the energies of formation of CdTe and ZnTe do, or as nearly as the contact allows", "CdZnTe₂ is an ordered crystal, which stands for the alloy with equal parts", "a parent compound's calculated gap is 0.2 to 0.4 eV too narrow, so this crystal's is probably narrower than the real alloy's", "the comparison with measurements above has no II–VI crystal; in a separate one, electron barriers on ZnS, ZnTe and CdTe were nearly 0.4 eV too low"], "caution": "Some of these results are doubtful; see the notes after them.", "electron_barrier_eV": 0.5, "hole_barrier_eV": 0.97, "hse06_band_gap_eV": 1.48, "interface_energy_J_per_m2": 0.16, "interface_energy_with_no_reservoir_J_per_m2": 1.34, "values_are": "means over the cells", "cells_without_a_result": 0, "barrier_standard_error_eV": 0.14, "barrier_standard_error_is": "from the 0.14 eV by which such a contact's cells usually scatter", "chemical_potentials_against_the_elements_eV": {"Cd": -0.56, "Zn": -0.56, "Te": -0.56, "Sc": -1.2, "Pd": -0.6, "Ga": -1.2}, "cells": [{"contact_face": "(100)", "contact_strains_percent": [-0.3, -0.3], "area_angstrom2": 39.9, "formula": "Cd8Ga7Pd15Sc9Te19Zn8", "electron_barrier_eV": 0.5, "hole_barrier_eV": 0.97, "interface_energy_J_per_m2": 0.16, "rough_electron_barriers_at_the_semiconductors_upper_and_lower_faces_from_the_field_in_its_middle_eV": [0.44, 0.57], "k_mesh": [4, 4, 1], "largest_force_eV_per_angstrom": 0.101, "relaxation_settled": true, "thickest_mixed_layer_angstrom": 0.9, "contact_atoms": 31, "contact_atoms_over_3.6_angstrom_from_the_semiconductors": 16, "structure_from_the_learned_potential": {"lattice_angstrom": [[4.468, 4.468, 0.0], [-4.468, 4.468, 0.0], [0.024, 2.338, 40.542]], "species": ["Sc", "Sc", "Ga", "Ga", "Pd", "Pd", "Pd", "Pd", "Ga", "Te", "Sc", "Sc", "Te", "Te", "Cd", "Cd", "Te", "Te", "Zn", "Zn", "Te", "Te", "Cd", "Cd", "Te", "Te", "Zn", "Zn", "Te", "Te", "Cd", "Cd", "Te", "Te", "Zn", "Zn", "Te", "Te", "Cd", "Cd", "Te", "Te", "Zn", "Te", "Te", "Sc", "Zn", "Pd", "Pd", "Pd", "Sc", "Sc", "Ga", "Ga", "Pd", "Pd", "Pd", "Pd", "Sc", "Sc", "Ga", "Ga", "Pd", "Pd", "Pd", "Pd"], "cartesian_positions_angstrom": [[2.194, 2.24, -18.446], [2.234, 6.708, -18.328], [-0.018, 4.466, -18.324], [4.449, 4.485, -18.317], [2.215, 4.371, -16.834], [-2.251, 4.574, -16.837], [-0.169, 6.704, -16.731], [0.135, 2.24, -16.671], [2.233, 2.239, -15.33], [2.204, 6.707, -15.301], [4.456, 4.462, -14.837], [-0.014, 4.488, -14.837], [2.225, 4.306, -12.774], [-2.244, 4.643, -12.772], [2.238, 6.709, -11.188], [-2.23, 6.71, -10.857], [-0.076, 2.234, -9.303], [0.079, 6.702, -9.303], [0.001, -0.0, -7.83], [0.001, 4.467, -7.829], [2.234, 4.468, -6.376], [-2.234, 4.468, -6.376], [2.234, 2.234, -4.653], [2.234, 6.702, -4.653], [0.0, 6.702, -2.929], [0.0, 2.234, -2.929], [0.0, 0.0, -1.464], [0.0, 4.468, -1.464], [2.234, 4.468, 0.0], [-2.234, 4.468, 0.0], [2.234, 2.234, 1.724], [2.234, 6.702, 1.724], [0.0, 6.702, 3.447], [0.0, 2.234, 3.447], [0.0, 0.0, 4.912], [0.0, 4.468, 4.912], [2.234, 4.468, 6.376], [-2.234, 4.468, 6.376], [2.112, 2.241, 8.088], [2.371, 6.709, 8.088], [0.005, 6.8, 9.734], [0.006, 1.98, 9.936], [0.007, 4.403, 10.663], [-2.15, 4.571, 12.586], [2.16, 4.571, 12.586], [0.003, 6.9, 12.646], [0.007, 3.101, 13.577], [2.21, 6.751, 14.309], [-2.198, 6.747, 14.314], [0.011, 0.346, 14.342], [2.136, 4.543, 15.794], [-2.12, 4.543, 15.796], [0.005, 6.845, 15.774], [0.005, 2.344, 16.075], [0.006, 0.068, 17.343], [2.178, 6.774, 17.419], [2.297, 2.31, 17.424], [0.009, 4.629, 17.491], [0.006, 6.85, 19.065], [0.004, 2.329, 19.018], [2.259, 4.568, 19.01], [-2.248, 4.566, 18.984], [0.058, 0.134, 20.658], [-0.049, 4.574, 20.587], [-2.214, 2.398, 20.609], [2.227, 2.291, 20.607]]}, "structure_relaxed_in_r2scan": {"lattice_angstrom": [[4.468, 4.468, 0.0], [-4.468, 4.468, 0.0], [0.036, 2.339, 40.709]], "species": ["Sc", "Sc", "Ga", "Ga", "Pd", "Pd", "Pd", "Pd", "Ga", "Te", "Sc", "Sc", "Te", "Te", "Cd", "Cd", "Te", "Te", "Zn", "Zn", "Te", "Te", "Cd", "Cd", "Te", "Te", "Zn", "Zn", "Te", "Te", "Cd", "Cd", "Te", "Te", "Zn", "Zn", "Te", "Te", "Cd", "Cd", "Te", "Te", "Zn", "Te", "Te", "Sc", "Zn", "Pd", "Pd", "Pd", "Sc", "Sc", "Ga", "Ga", "Pd", "Pd", "Pd", "Pd", "Sc", "Sc", "Ga", "Ga", "Pd", "Pd", "Pd", "Pd"], "cartesian_positions_angstrom": [[2.138, 2.24, -18.45], [2.257, 6.706, -18.384], [-0.025, 4.455, -18.311], [4.44, 4.499, -18.277], [2.203, 4.404, -16.872], [-2.249, 4.539, -16.871], [-0.174, 6.703, -16.786], [0.126, 2.25, -16.562], [2.265, 2.236, -15.363], [2.166, 6.706, -15.266], [4.464, 4.44, -14.864], [-0.008, 4.512, -14.856], [2.24, 4.336, -12.758], [-2.23, 4.606, -12.753], [2.241, 6.705, -11.143], [-2.229, 6.706, -10.879], [-0.055, 2.234, -9.284], [0.065, 6.702, -9.285], [0.0, -0.0, -7.834], [0.0, 4.468, -7.834], [2.234, 4.468, -6.376], [-2.234, 4.468, -6.376], [2.234, 2.234, -4.653], [2.234, 6.702, -4.653], [0.0, 6.702, -2.929], [0.0, 2.234, -2.929], [0.0, 0.0, -1.464], [0.0, 4.468, -1.464], [2.234, 4.468, 0.0], [-2.234, 4.468, 0.0], [2.234, 2.234, 1.724], [2.234, 6.702, 1.724], [0.0, 6.702, 3.447], [0.0, 2.234, 3.447], [0.0, 0.0, 4.912], [0.0, 4.468, 4.912], [2.234, 4.468, 6.376], [-2.234, 4.468, 6.376], [2.128, 2.241, 8.095], [2.35, 6.709, 8.095], [0.004, 6.824, 9.738], [0.004, 2.001, 9.892], [0.007, 4.412, 10.648], [-2.155, 4.553, 12.525], [2.167, 4.552, 12.522], [0.004, 6.895, 12.668], [0.001, 3.063, 13.546], [2.192, 6.731, 14.252], [-2.185, 6.758, 14.258], [0.004, 0.394, 14.31], [2.13, 4.54, 15.784], [-2.114, 4.539, 15.753], [0.007, 6.883, 15.717], [0.004, 2.33, 16.055], [0.025, 0.044, 17.325], [2.164, 6.786, 17.437], [2.321, 2.28, 17.431], [-0.001, 4.612, 17.493], [0.005, 6.854, 19.142], [0.008, 2.3, 19.049], [2.268, 4.562, 19.047], [-2.257, 4.56, 19.025], [0.027, 0.149, 20.764], [-0.02, 4.539, 20.596], [-2.203, 2.386, 20.728], [2.211, 2.322, 20.73]]}}], "notes_on_the_results": {"notes": ["in cell 1 the two interfaces together are rich in the semiconductor's anions, as the search could choose among a face's endings and add atoms; a real contact with fewer to draw on could have another barrier", "the search could add or remove atoms at the chemical potentials given, as if from a reservoir, and the interface energy includes what that gained; had the two crystals been their only source, with pure elements left over or the alloy's proportions shifted, the same cells would give 1.34 J/m², or less if those elements reacted in turn", "along (001) this ordered alloy is a stack of pure planes, and the search tried only three of each face's four endings, so which parent compound's layer meets the contact, and a surplus of up to a plane, may come from that limit or from only a slight preference"]}, "run_times": ["structure search with the learned potential PET-MAD (66 atoms): 320 s on 16 vCPUs (AMD EPYC).", "r²SCAN relaxation in our DFT code (66 atoms): 46 s on 16 vCPUs (AMD EPYC).", "r²SCAN single point in our DFT code (66 atoms): 318 s on 16 vCPUs (Intel Xeon)."]}